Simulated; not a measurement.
{"formula": "Ca4O3F2", "space_group": "C2/m", "property": "electronic permittivity and Born charges", "method": {"name": "HSE06 perturbation theory, with the ions held, on the structure from r²SCAN", "program": "dft", "known_error": "In our tests of HSE06 on 19 crystals without moments, the electronic permittivity was typically 2% from the measured one, and at worst 35% too low."}, "notes": ["The indices and the reflectance, at normal incidence, hold well below the gap and above the vibrations, and the polarisability is by Clausius and Mossotti's relation. A single permittivity is a mean over directions, and the single index and the reflectance follow from the mean electronic permittivity. The principal indices are listed lowest first, and the birefringence is their spread.", "Tensors have x along a and y in the plane of a and b, and a Born tensor is that of the atom at its site's listed position, with a row for each direction of the field. An element's sites are numbered in the structure's order.", "The structure's stability wasn't tested in HSE06.", "The remaining notes are on the crystal's structure and ground state.", "The gap in r²SCAN is typically 20 to 30% too narrow, by our tests."], "values": {"electronic_permittivity": 2.69, "refractive_index": 1.64, "principal_refractive_indices": [1.594, 1.652, 1.67], "birefringence": 0.076, "reflectance_below_the_gap": 0.059, "electronic_polarisability_Å3_per_formula_unit": 11.8, "electronic_permittivity_tensor": [[2.72, 0, -0.04], [0, 2.79, 0], [-0.04, 0, 2.55]], "born_charges_e": [{"site": "Ca1", "mean": 2.26, "tensor": [[2.06, 0, -0.14], [0, 2.38, 0], [-0.19, 0, 2.35]]}, {"site": "Ca2", "mean": 2.17, "tensor": [[2.43, 0, 0], [0, 2.31, 0], [0.05, 0, 1.78]]}, {"site": "O1", "mean": -2.1, "tensor": [[-2.37, 0, -0.07], [0, -2.22, 0], [-0.12, 0, -1.71]]}, {"site": "O2", "mean": -2.1, "tensor": [[-2.17, 0, 0.21], [0, -2.45, 0], [0.2, 0, -1.68]]}, {"site": "F", "mean": -1.29, "tensor": [[-1.13, 0, -0.03], [0, -1.13, 0], [0, 0, -1.6]]}]}, "structure": {"cell": {"a": 11.384, "b": 3.371, "c": 8.601, "beta": 123.66}, "sites": [["Ca", "4i", 0.23, 0, 0.2945], ["Ca", "4i", 0.4077, 0, 0.108], ["O", "2a", 0, 0, 0], ["O", "4i", 0.1988, 0, 0.8134], ["F", "4i", 0.3668, 0, 0.6199]], "relaxed_in": "r²SCAN", "starting_structure": "a calculated one from the Alexandria database"}, "ground_state": {"method": "r²SCAN", "program": "dft", "energy_above_hull_meV_per_atom": 75, "magnetic_order": "none"}, "run_times": {"this_property": ["HSE06 single point (9 atoms, 24 k-points): 5 s on 16 vCPUs (Intel Xeon).", "HSE06 DFPT permittivity and Born charges with their ground state (9 atoms, 24 k-points, further k-points of its own for the field's response): 14 s on 16 vCPUs (AMD EPYC).", "Together these used 5.1 vCPU-minutes."]}}